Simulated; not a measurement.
{"formula": "Zr2Ta3Ge4", "space_group": "P2_1/c", "property": "orbital make-up of the electronic states", "method": {"name": "r²SCAN, with Löwdin's projections of the states", "program": "our DFT code", "known_error": "In our tests on 61 crystals, our DFT code and VASP agreed within 0.05 eV on a centre and 1 point on a share nine times in ten, but another choice of orbitals often changes a share by 10 to 60% of itself, and typically moves a centre by 0.1 eV, or by 0.3 for an early metal's d and 0.7 for a metal's p."}, "notes": ["Our DFT code projects the states on free atoms' orbitals, made orthogonal by Löwdin's method, and our own script averages over energy, so counts and shares are approximate.", "A shell's centre is the mean energy of the middle 80% of its filled states, over all its element's atoms, and its marks are the means around their 10% and 90% points. Its count includes its share of the bonds, so a formally empty shell has one too.", "Energies are from the Fermi level, and states are counted down to −17 eV. A shell may have gaps between its marks, so its centre is a mean and needn't be a level. Weight in a distant band can pull a mark far out, and the centre too.", "Densities of states are of both spins, and are converged to about 5%, except beside narrow peaks and in dips. Those at the Fermi level are averaged over about 0.1 eV, so beside a steep edge they take in its tail.", "The rest of the states lies in shells that aren't named, such as most elements' outer s, or in no orbital, as between the atoms. Most metals' empty p shells aren't projected on, so their neighbours' counts and shares take in part of that weight.", "These states are calculated without spin–orbit coupling, which would split Ta 5d."], "values": {"filled_shells": {"Zr 4d": {"electrons_per_atom": 3.1, "centre_eV": -2.75, "lower_mark_eV": -7.0, "upper_mark_eV": -0.9}, "Ta 5d": {"electrons_per_atom": 4.2, "centre_eV": -2.98, "lower_mark_eV": -7.0, "upper_mark_eV": -1.0}, "Ge 4s": {"electrons_per_atom": 1.3, "centre_eV": -10.07, "lower_mark_eV": -11.8, "upper_mark_eV": -6.8}, "Ge 4p": {"electrons_per_atom": 2.9, "centre_eV": -4.13, "lower_mark_eV": -7.0, "upper_mark_eV": -2.2}}, "states_at_the_fermi_level_per_eV_per_atom": 0.33, "mean_states_per_eV_per_atom_in_ranges_from_the_fermi_level": {"−1.5 to 0 eV": 0.34, "−0.3 to 0 eV": 0.31, "0 to 0.3 eV": 0.39, "0 to 1.5 eV": 0.63}, "shares_at_the_fermi_level_percent": {"Ta 5d": 50, "Zr 4d": 32, "Ge 4p": 12, "Ge 4s": 1, "the rest": 5}, "states_at_the_fermi_level_per_eV_per_atom_of_its_element": {"Zr 4d": 0.48, "Ta 5d": 0.5, "Ge 4s": 0.007, "Ge 4p": 0.089}}, "structure": {"cell": {"a": 6.974, "b": 6.968, "c": 6.855, "beta": 109.94}, "sites": [["Zr", "4e", 0.3143, 0.17, 0.4473], ["Ta", "2a", 0, 0, 0], ["Ta", "4e", 0.249, 0.6733, 0.2557], ["Ge", "4e", 0.0111, 0.1318, 0.6345], ["Ge", "4e", 0.4206, 0.5353, 0.6525]], "relaxed_in": "r²SCAN", "starting_structure": "a calculated one from the Alexandria database"}, "ground_state": {"method": "r²SCAN", "program": "our DFT code", "energy_above_hull_meV_per_atom": 0, "magnetic_order": "none"}, "notes_on_the_results": {"notes": ["Within 1.5 eV of the Fermi level the density of states, per eV and atom and averaged over about 0.1 eV, is highest (0.87) at +1.40 eV. Within 1.5 eV of the Fermi level it is lowest (0.12) at −0.45 eV."]}, "run_times": {"this_property": ["Our DFT code, r²SCAN single point with density of states (18 atoms, 180 k-points, 10×10×10 k-mesh for the density of states): 3.2 min on 16 vCPUs (Intel Xeon)."]}}